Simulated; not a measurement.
{"material": "amorphous Tb₀.₈B₀.₂O₁.₅ on 4H-SiC", "family": "amorphous insulators on GaN and silicon carbide", "design": {"channel": "4H-SiC", "host": "Tb", "guest": "B", "share": 0.2, "nitrogen": 0}, "what": "one periodic stack of amorphous Tb₀.₈B₀.₂O₁.₅ and 4H-SiC(0001), with two interfaces", "formula": "Tb32B8C120H24O72Si120", "method": "Quenched from the melt with the learned potential PET-MAD, and partly relaxed in r²SCAN (our DFT code) with the channel's inner planes held. The barriers use this stack's line-up, HSE06 edges for the channel, and dielectric-dependent PBE0 edges for the vibrating glass. The channel is two mirrored halves, whose backs are capped with hydrogen and face each other across a gap.", "check_against_measurements": {"summary": "Barriers for holes were compared with 18 photoemission values from three groups, mostly of simple oxides on GaN. A change of insulator within one group's values was 0.63 eV off, against 1.03 eV for predicting no change, but among the metal oxides alone it was hardly better than predicting no change. Barriers for electrons failed the same check (1.6 eV off, no better than no change), and oxynitrides, the interface's own dipole and the other properties are unchecked.", "properties": {"barrier for holes": {"bar": "missed, with an error in a change of 0.63 eV, where 0.5 was allowed and predicting no change gives 1.03", "least_change_taken_as_resolved": "0.65 eV"}}, "failed": {"barrier for electrons": "an error in a change of 1.63 eV, against a bar of 0.50 and 1.60 for predicting no change"}}, "known_limit": "Against 12 measured cases on GaN and SiC, ten of this method's conduction edges were within about 0.8 eV, as often high as low. MgO's was about 3 eV too low, and that of an oxide of Al and Ti 1.5 eV too high. So a change in the barrier for electrons between insulators was no better than predicting none. Where our DFT code holds a lanthanide's 4f shell in the core, it uses pslibrary's PAW files with an added f projector. That projector was set by agreement with VASP, so a repeat in VASP isn't wholly independent.", "caveats": ["The learned potential treated Tb as Y. DFT has Tb with its 4f shell in the core, so the edges leave out any 4f levels.", "By our own rule, a cell is partly crystallised if its cations' strongest Bragg peak is over half a perfect crystal's. Glassy ones have 0.15 to 0.4 of it, and some lie between.", "The hybrid's gaps of these glasses can miss those of real films by about 2 eV either way. Silica's is 9.9 eV against a measured 8.9 (Afanas'ev and Stesmans, 2000), and MgO's barriers on GaN are 2.3 eV for holes and 0.1 for electrons, against a measured 1.2 and 2.8 (Supardan and colleagues, 2019)."], "quench_ps": 13.8, "partly_crystallised": false, "strongest_bragg_peak_of_the_cations": 0.254, "barriers_ev": {"electrons": 0.528, "holes": 2.226}, "r2scan_gap_at_one_k_point_ev": 2.942, "largest_force_left_ev_angstrom": 0.074, "structure_from_learned_potential": {"lattice_angstrom": [[9.228, 5.328, 0.0], [-9.228, 5.328, 0.0], [0.0, 0.0, 44.839]], "sites_fractional": [["Si", 0.0041, 0.5125, 0.6104], ["Si", 0.1674, 0.8421, 0.6127], ["Si", 0.9977, 0.0023, 0.6091], ["Si", 0.1606, 0.3353, 0.6124], ["Si", 0.3356, 0.6693, 0.6124], ["Si", 0.335, 0.1732, 0.6115], ["Si", 0.4995, 0.4999, 0.6125], ["Si", 0.6701, 0.8382, 0.6102], ["Si", 0.4981, 0.0021, 0.6134], ["Si", 0.6752, 0.3354, 0.6113], ["Si", 0.8337, 0.6685, 0.6109], ["Si", 0.8313, 0.1609, 0.6087], ["C", 0.1722, 0.6759, 0.5976], ["C", 0.334, 0.0043, 0.598], ["C", 0.1656, 0.1707, 0.5976], ["C", 0.3319, 0.5001, 0.5983], ["C", 0.5011, 0.8362, 0.5983], ["C", 0.5054, 0.337, 0.5978], ["C", 0.6656, 0.668, 0.5979], ["C", 0.8334, 0.9996, 0.5944], ["C", 0.6655, 0.1646, 0.5975], ["C", 0.8356, 0.5047, 0.5963], ["C", 0.0005, 0.836, 0.5973], ["C", 0.996, 0.3367, 0.5976], ["Si", 0.168, 0.6688, 0.5554], ["Si", 0.3335, 0.0004, 0.5556], ["Si", 0.1667, 0.1677, 0.5552], ["Si", 0.3331, 0.4999, 0.5557], ["Si", 0.4998, 0.8339, 0.5556], ["Si", 0.5011, 0.3341, 0.5555], ["Si", 0.6661, 0.6665, 0.5553], ["Si", 0.8331, 0.9997, 0.5536], ["Si", 0.6657, 0.1659, 0.5551], ["Si", 0.8335, 0.5007, 0.5547], ["Si", 0.0004, 0.8336, 0.555], ["Si", 0.9994, 0.3341, 0.5551], ["C", 0.1667, 0.5, 0.5411], ["C", 0.3333, 0.8333, 0.5411], ["C", 0.1667, 1.0, 0.5411], ["C", 0.3333, 0.3333, 0.5411], ["C", 0.5, 0.6667, 0.5411], ["C", 0.5, 0.1667, 0.5411], ["C", 0.6667, 0.5, 0.5411], ["C", 0.8333, 0.8333, 0.5411], ["C", 0.6667, 1.0, 0.5411], ["C", 0.8333, 0.3333, 0.5411], ["C", 0.0, 0.6667, 0.5411], ["C", 0.0, 0.1667, 0.5411], ["Si", 0.1667, 0.5, 0.4989], ["Si", 0.3333, 0.8333, 0.4989], ["Si", 0.1667, 1.0, 0.4989], ["Si", 0.3333, 0.3333, 0.4989], ["Si", 0.5, 0.6667, 0.4989], ["Si", 0.5, 0.1667, 0.4989], ["Si", 0.6667, 0.5, 0.4989], ["Si", 0.8333, 0.8333, 0.4989], ["Si", 0.6667, 1.0, 0.4989], ["Si", 0.8333, 0.3333, 0.4989], ["Si", 0.0, 0.6667, 0.4989], ["Si", 0.0, 0.1667, 0.4989], ["C", 0.1667, 0.6667, 0.4848], ["C", 0.3333, 0.0, 0.4848], ["C", 0.1667, 0.1667, 0.4848], ["C", 0.3333, 0.5, 0.4848], ["C", 0.5, 0.8333, 0.4848], ["C", 0.5, 0.3333, 0.4848], ["C", 0.6667, 0.6667, 0.4848], ["C", 0.8333, 0.0, 0.4848], ["C", 0.6667, 0.1667, 0.4848], ["C", 0.8333, 0.5, 0.4848], ["C", 0.0, 0.8333, 0.4848], ["C", 0.0, 0.3333, 0.4848], ["Si", 0.1667, 0.6667, 0.4427], ["Si", 0.3333, 0.0, 0.4427], ["Si", 0.1667, 0.1667, 0.4427], ["Si", 0.3333, 0.5, 0.4427], ["Si", 0.5, 0.8333, 0.4427], ["Si", 0.5, 0.3333, 0.4427], ["Si", 0.6667, 0.6667, 0.4427], ["Si", 0.8333, 0.0, 0.4427], ["Si", 0.6667, 0.1667, 0.4427], ["Si", 0.8333, 0.5, 0.4427], ["Si", 0.0, 0.8333, 0.4427], ["Si", 0.0, 0.3333, 0.4427], ["C", 1.0, 0.5, 0.4288], ["C", 0.1667, 0.8333, 0.4288], ["C", 0.0, 0.0, 0.4288], ["C", 0.1667, 0.3333, 0.4288], ["C", 0.3333, 0.6667, 0.4288], ["C", 0.3333, 0.1667, 0.4288], ["C", 0.5, 0.5, 0.4288], ["C", 0.6667, 0.8333, 0.4288], ["C", 0.5, 1.0, 0.4288], ["C", 0.6667, 0.3333, 0.4288], ["C", 0.8333, 0.6667, 0.4288], ["C", 0.8333, 0.1667, 0.4288], ["Si", 1.0, 0.5, 0.3866], ["Si", 0.1667, 0.8333, 0.3866], ["Si", 0.0, 0.0, 0.3866], ["Si", 0.1667, 0.3333, 0.3866], ["Si", 0.3333, 0.6667, 0.3866], ["Si", 0.3333, 0.1667, 0.3866], ["Si", 0.5, 0.5, 0.3866], ["Si", 0.6667, 0.8333, 0.3866], ["Si", 0.5, 1.0, 0.3866], ["Si", 0.6667, 0.3333, 0.3866], ["Si", 0.8333, 0.6667, 0.3866], ["Si", 0.8333, 0.1667, 0.3866], ["C", 0.1667, 0.6667, 0.3725], ["C", 0.3333, 0.0, 0.3725], ["C", 0.1667, 0.1667, 0.3725], ["C", 0.3333, 0.5, 0.3725], ["C", 0.5, 0.8333, 0.3725], ["C", 0.5, 0.3333, 0.3725], ["C", 0.6667, 0.6667, 0.3725], ["C", 0.8333, 0.0, 0.3725], ["C", 0.6667, 0.1667, 0.3725], ["C", 0.8333, 0.5, 0.3725], ["C", 0.0, 0.8333, 0.3725], ["C", 0.0, 0.3333, 0.3725], ["H", 0.1667, 0.6667, 0.3486], ["H", 0.3333, 0.0, 0.3486], ["H", 0.1667, 0.1667, 0.3486], ["H", 0.3333, 0.5, 0.3486], ["H", 0.5, 0.8333, 0.3486], ["H", 0.5, 0.3333, 0.3486], ["H", 0.6667, 0.6667, 0.3486], ["H", 0.8333, 0.0, 0.3486], ["H", 0.6667, 0.1667, 0.3486], ["H", 0.8333, 0.5, 0.3486], ["H", 0.0, 0.8333, 0.3486], ["H", 0.0, 0.3333, 0.3486], ["Si", 0.9987, 0.5058, 0.9985], ["Si", 0.1683, 0.8378, 0.9985], ["Si", 0.9998, 0.0038, 0.0017], ["Si", 0.1692, 0.3364, 0.0018], ["Si", 0.3308, 0.6628, 0.0018], ["Si", 0.338, 0.1694, 0.9996], ["Si", 0.4948, 0.5004, 0.0024], ["Si", 0.6635, 0.8356, 0.0011], ["Si", 0.499, 0.9977, 0.9974], ["Si", 0.6671, 0.3388, 0.9987], ["Si", 0.8336, 0.6716, 0.9989], ["Si", 0.8347, 0.1688, 0.9974], ["C", 0.1663, 0.6689, 0.0134], ["C", 0.3357, 0.0017, 0.0132], ["C", 0.1692, 0.1695, 0.0143], ["C", 0.3314, 0.4999, 0.0165], ["C", 0.4961, 0.8326, 0.0142], ["C", 0.5017, 0.3367, 0.0142], ["C", 0.6655, 0.6678, 0.0137], ["C", 0.8317, 0.003, 0.0142], ["C", 0.6667, 0.1685, 0.0117], ["C", 0.8329, 0.5042, 0.0133], ["C", 0.9999, 0.8355, 0.0137], ["C", 0.9999, 0.3361, 0.0125], ["Si", 0.1664, 0.6672, 0.0558], ["Si", 0.334, 0.0001, 0.0555], ["Si", 0.1674, 0.1671, 0.0564], ["Si", 0.3329, 0.4998, 0.0575], ["Si", 0.4991, 0.8337, 0.0562], ["Si", 0.5005, 0.3336, 0.0562], ["Si", 0.667, 0.6668, 0.0562], ["Si", 0.8329, 0.001, 0.0562], ["Si", 0.6666, 0.1668, 0.055], ["Si", 0.8333, 0.5008, 0.0556], ["Si", 1.0, 0.8333, 0.0559], ["Si", 0.9994, 0.3336, 0.0555], ["C", 0.1667, 0.5, 0.0701], ["C", 0.3333, 0.8333, 0.0701], ["C", 0.1667, 1.0, 0.0701], ["C", 0.3333, 0.3333, 0.0701], ["C", 0.5, 0.6667, 0.0701], ["C", 0.5, 0.1667, 0.0701], ["C", 0.6667, 0.5, 0.0701], ["C", 0.8333, 0.8333, 0.0701], ["C", 0.6667, 1.0, 0.0701], ["C", 0.8333, 0.3333, 0.0701], ["C", 0.0, 0.6667, 0.0701], ["C", 0.0, 0.1667, 0.0701], ["Si", 0.1667, 0.5, 0.1123], ["Si", 0.3333, 0.8333, 0.1123], ["Si", 0.1667, 1.0, 0.1123], ["Si", 0.3333, 0.3333, 0.1123], ["Si", 0.5, 0.6667, 0.1123], ["Si", 0.5, 0.1667, 0.1123], ["Si", 0.6667, 0.5, 0.1123], ["Si", 0.8333, 0.8333, 0.1123], ["Si", 0.6667, 1.0, 0.1123], ["Si", 0.8333, 0.3333, 0.1123], ["Si", 0.0, 0.6667, 0.1123], ["Si", 0.0, 0.1667, 0.1123], ["C", 0.1667, 0.6667, 0.1264], ["C", 0.3333, 0.0, 0.1264], ["C", 0.1667, 0.1667, 0.1264], ["C", 0.3333, 0.5, 0.1264], ["C", 0.5, 0.8333, 0.1264], ["C", 0.5, 0.3333, 0.1264], ["C", 0.6667, 0.6667, 0.1264], ["C", 0.8333, 0.0, 0.1264], ["C", 0.6667, 0.1667, 0.1264], ["C", 0.8333, 0.5, 0.1264], ["C", 0.0, 0.8333, 0.1264], ["C", 0.0, 0.3333, 0.1264], ["Si", 0.1667, 0.6667, 0.1685], ["Si", 0.3333, 0.0, 0.1685], ["Si", 0.1667, 0.1667, 0.1685], ["Si", 0.3333, 0.5, 0.1685], ["Si", 0.5, 0.8333, 0.1685], ["Si", 0.5, 0.3333, 0.1685], ["Si", 0.6667, 0.6667, 0.1685], ["Si", 0.8333, 0.0, 0.1685], ["Si", 0.6667, 0.1667, 0.1685], ["Si", 0.8333, 0.5, 0.1685], ["Si", 0.0, 0.8333, 0.1685], ["Si", 0.0, 0.3333, 0.1685], ["C", 1.0, 0.5, 0.1824], ["C", 0.1667, 0.8333, 0.1824], ["C", 0.0, 0.0, 0.1824], ["C", 0.1667, 0.3333, 0.1824], ["C", 0.3333, 0.6667, 0.1824], ["C", 0.3333, 0.1667, 0.1824], ["C", 0.5, 0.5, 0.1824], ["C", 0.6667, 0.8333, 0.1824], ["C", 0.5, 1.0, 0.1824], ["C", 0.6667, 0.3333, 0.1824], ["C", 0.8333, 0.6667, 0.1824], ["C", 0.8333, 0.1667, 0.1824], ["Si", 1.0, 0.5, 0.2246], ["Si", 0.1667, 0.8333, 0.2246], ["Si", 0.0, 0.0, 0.2246], ["Si", 0.1667, 0.3333, 0.2246], ["Si", 0.3333, 0.6667, 0.2246], ["Si", 0.3333, 0.1667, 0.2246], ["Si", 0.5, 0.5, 0.2246], ["Si", 0.6667, 0.8333, 0.2246], ["Si", 0.5, 1.0, 0.2246], ["Si", 0.6667, 0.3333, 0.2246], ["Si", 0.8333, 0.6667, 0.2246], ["Si", 0.8333, 0.1667, 0.2246], ["C", 0.1667, 0.6667, 0.2387], ["C", 0.3333, 0.0, 0.2387], ["C", 0.1667, 0.1667, 0.2387], ["C", 0.3333, 0.5, 0.2387], ["C", 0.5, 0.8333, 0.2387], ["C", 0.5, 0.3333, 0.2387], ["C", 0.6667, 0.6667, 0.2387], ["C", 0.8333, 0.0, 0.2387], ["C", 0.6667, 0.1667, 0.2387], ["C", 0.8333, 0.5, 0.2387], ["C", 0.0, 0.8333, 0.2387], ["C", 0.0, 0.3333, 0.2387], ["H", 0.1667, 0.6667, 0.2625], ["H", 0.3333, 0.0, 0.2625], ["H", 0.1667, 0.1667, 0.2625], ["H", 0.3333, 0.5, 0.2625], ["H", 0.5, 0.8333, 0.2625], ["H", 0.5, 0.3333, 0.2625], ["H", 0.6667, 0.6667, 0.2625], ["H", 0.8333, 0.0, 0.2625], ["H", 0.6667, 0.1667, 0.2625], ["H", 0.8333, 0.5, 0.2625], ["H", 0.0, 0.8333, 0.2625], ["H", 0.0, 0.3333, 0.2625], ["Tb", 0.8799, 0.1546, 0.8734], ["O", 0.8335, 0.6668, 0.6474], ["O", 0.665, 0.3646, 0.8145], ["O", 0.1596, 0.854, 0.6499], ["O", 0.1466, 0.7869, 0.8676], ["Tb", 0.572, 0.8977, 0.6865], ["Tb", 0.6994, 0.7224, 0.869], ["O", 0.9959, 0.5156, 0.9623], ["O", 0.6104, 0.8376, 0.8355], ["O", 0.5772, 0.335, 0.8989], ["O", 0.8089, 0.6041, 0.8966], ["O", 0.7139, 0.1821, 0.8498], ["Tb", 0.6427, 0.519, 0.9326], ["O", 0.1319, 0.6266, 0.9058], ["O", 0.1529, 0.0229, 0.7088], ["Tb", 0.4759, 0.7872, 0.929], ["Tb", 0.6266, 0.7031, 0.7376], ["O", 0.8146, 0.417, 0.7052], ["O", 0.4915, 0.5438, 0.8547], ["O", 0.3614, 0.288, 0.7754], ["O", 0.6884, 0.0001, 0.9049], ["O", 0.8935, 0.3209, 0.7582], ["Tb", 0.0133, 0.7286, 0.9275], ["Tb", 0.4378, 0.9137, 0.7578], ["O", 0.3625, 0.7804, 0.8849], ["Tb", 0.9538, 0.8346, 0.682], ["O", 0.4666, 0.6674, 0.7037], ["O", 0.1192, 0.4909, 0.7012], ["O", 0.8586, 0.3293, 0.901], ["O", 0.6993, 0.8698, 0.6468], ["O", 0.239, 0.2212, 0.8387], ["Tb", 0.0587, 0.4149, 0.9283], ["Tb", 0.4155, 0.6344, 0.8188], ["Tb", 0.6719, 0.4872, 0.6765], ["O", 0.2638, 0.2812, 0.7092], ["Tb", 0.796, 0.2492, 0.8029], ["O", 0.9967, 0.6638, 0.7763], ["Tb", 0.4388, 0.171, 0.8027], ["O", 0.0111, 0.2954, 0.8319], ["O", 0.726, 0.1659, 0.7037], ["B", 0.3353, 0.4951, 0.9531], ["O", 0.0658, 0.9619, 0.8086], ["B", 0.3918, 0.4266, 0.7782], ["O", 0.3478, 0.0028, 0.8362], ["O", 0.3471, 0.1785, 0.9638], ["B", 0.454, 0.2, 0.8965], ["O", 0.8292, 0.6768, 0.9616], ["O", 0.2708, 0.9619, 0.7727], ["B", 0.8405, 0.0016, 0.6578], ["B", 0.6947, 0.2752, 0.7064], ["B", 0.2143, 0.7299, 0.8846], ["O", 0.505, 0.985, 0.9608], ["Tb", 0.1265, 0.2116, 0.7975], ["O", 0.7577, 0.673, 0.706], ["Tb", 0.765, 0.5736, 0.7923], ["O", 0.9996, 0.0169, 0.9655], ["O", 0.9667, 0.9955, 0.6457], ["O", 0.3305, 0.4994, 0.9219], ["O", 0.3355, 0.1825, 0.6471], ["O", 0.8782, 0.0947, 0.789], ["B", 0.0687, 0.4435, 0.8373], ["O", 0.6368, 0.7194, 0.9151], ["Tb", 0.1337, 0.0036, 0.8615], ["Tb", 0.8247, 0.9326, 0.9326], ["Tb", 0.6642, 0.1783, 0.9316], ["O", 0.1972, 0.3595, 0.9642], ["Tb", 0.9995, 0.5286, 0.7381], ["O", 0.3311, 0.6288, 0.965], ["Tb", 0.3676, 0.0819, 0.6837], ["O", 0.3788, 0.8975, 0.7067], ["O", 0.7072, 0.3406, 0.647], ["O", 0.5819, 0.1028, 0.7828], ["Tb", 0.1686, 0.7922, 0.8134], ["O", 0.8996, 0.9659, 0.8598], ["O", 0.5618, 0.2639, 0.7048], ["O", 0.281, 0.4507, 0.786], ["O", 0.0733, 0.125, 0.7449], ["O", 0.2101, 0.5209, 0.8467], ["O", 0.6649, 0.3498, 0.962], ["O", 0.1387, 0.3393, 0.6484], ["Tb", 0.8302, 0.8991, 0.8116], ["O", 0.466, 0.4976, 0.9652], ["Tb", 0.932, 0.339, 0.6711], ["O", 0.0523, 0.7345, 0.7127], ["Tb", 0.1787, 0.1414, 0.9345], ["O", 0.1649, 0.8387, 0.9627], ["O", 0.0332, 0.9343, 0.9106], ["Tb", 0.2938, 0.3839, 0.8737], ["O", 0.4723, 0.0833, 0.8983], ["O", 0.4917, 0.0007, 0.6501], ["O", 0.9771, 0.4979, 0.8332], ["O", 0.4992, 0.4966, 0.6494], ["O", 0.0167, 0.5352, 0.6467], ["B", 0.1676, 0.1525, 0.7206], ["Tb", 0.0585, 0.8843, 0.754], ["O", 0.656, 0.838, 0.9651], ["Tb", 0.1982, 0.7098, 0.6799], ["O", 0.6343, 0.9105, 0.7386], ["Tb", 0.8483, 0.1072, 0.7399], ["O", 0.8181, 0.7896, 0.7684], ["O", 0.0774, 0.2392, 0.9023], ["O", 0.3201, 0.1896, 0.8936], ["O", 0.5325, 0.5483, 0.7773], ["O", 0.8403, 0.9926, 0.6894], ["O", 0.3368, 0.7586, 0.7948], ["Tb", 0.78, 0.4285, 0.8654], ["O", 0.8356, 0.131, 0.6456], ["Tb", 0.3139, 0.4676, 0.681], ["Tb", 0.5164, 0.9763, 0.8586], ["O", 0.3403, 0.6703, 0.6491], ["O", 0.8065, 0.6827, 0.8315], ["O", 0.8419, 0.1724, 0.9603]]}, "structure_after_r2scan": {"lattice_angstrom": [[9.228, 5.328, 0.0], [-9.228, 5.328, 0.0], [0.0, 0.0, 44.839]], "sites_fractional": [["Si", 0.0029, 0.5084, 0.6103], ["Si", 0.1665, 0.8386, 0.6128], ["Si", 0.9974, 0.9994, 0.609], ["Si", 0.1591, 0.3315, 0.6119], ["Si", 0.3365, 0.6666, 0.6126], ["Si", 0.3348, 0.1707, 0.6119], ["Si", 0.4989, 0.4971, 0.6123], ["Si", 0.6696, 0.8347, 0.6098], ["Si", 0.4974, 0.9986, 0.6133], ["Si", 0.6748, 0.3317, 0.6111], ["Si", 0.8325, 0.6647, 0.6106], ["Si", 0.8298, 0.1569, 0.6084], ["C", 0.1718, 0.6726, 0.598], ["C", 0.3332, 0.0018, 0.5982], ["C", 0.1655, 0.1677, 0.5977], ["C", 0.3312, 0.4973, 0.5984], ["C", 0.5009, 0.8336, 0.5982], ["C", 0.5049, 0.3342, 0.5979], ["C", 0.6649, 0.6652, 0.5977], ["C", 0.8332, 0.9967, 0.5943], ["C", 0.6646, 0.1614, 0.5973], ["C", 0.835, 0.5015, 0.5962], ["C", 0.9996, 0.833, 0.5974], ["C", 0.9947, 0.3333, 0.5974], ["Si", 0.1681, 0.6684, 0.5555], ["Si", 0.3333, 0.0, 0.5557], ["Si", 0.1667, 0.1671, 0.5553], ["Si", 0.3329, 0.4994, 0.5557], ["Si", 0.4998, 0.8334, 0.5556], ["Si", 0.5011, 0.3336, 0.5556], ["Si", 0.6659, 0.666, 0.5552], ["Si", 0.8331, 0.9992, 0.5535], ["Si", 0.6655, 0.1653, 0.5551], ["Si", 0.8334, 0.5002, 0.5547], ["Si", 0.0003, 0.8331, 0.5551], ["Si", 0.9988, 0.3335, 0.555], ["C", 0.1667, 0.5, 0.5411], ["C", 0.3333, 0.8333, 0.5411], ["C", 0.1667, 1.0, 0.5411], ["C", 0.3333, 0.3333, 0.5411], ["C", 0.5, 0.6667, 0.5411], ["C", 0.5, 0.1667, 0.5411], ["C", 0.6667, 0.5, 0.5411], ["C", 0.8333, 0.8333, 0.5411], ["C", 0.6667, 1.0, 0.5411], ["C", 0.8333, 0.3333, 0.5411], ["C", 0.0, 0.6667, 0.5411], ["C", 0.0, 0.1667, 0.5411], ["Si", 0.1667, 0.5, 0.4989], ["Si", 0.3333, 0.8333, 0.4989], ["Si", 0.1667, 1.0, 0.4989], ["Si", 0.3333, 0.3333, 0.4989], ["Si", 0.5, 0.6667, 0.4989], ["Si", 0.5, 0.1667, 0.4989], ["Si", 0.6667, 0.5, 0.4989], ["Si", 0.8333, 0.8333, 0.4989], ["Si", 0.6667, 1.0, 0.4989], ["Si", 0.8333, 0.3333, 0.4989], ["Si", 0.0, 0.6667, 0.4989], ["Si", 0.0, 0.1667, 0.4989], ["C", 0.1667, 0.6667, 0.4848], ["C", 0.3333, 0.0, 0.4848], ["C", 0.1667, 0.1667, 0.4848], ["C", 0.3333, 0.5, 0.4848], ["C", 0.5, 0.8333, 0.4848], ["C", 0.5, 0.3333, 0.4848], ["C", 0.6667, 0.6667, 0.4848], ["C", 0.8333, 0.0, 0.4848], ["C", 0.6667, 0.1667, 0.4848], ["C", 0.8333, 0.5, 0.4848], ["C", 0.0, 0.8333, 0.4848], ["C", 0.0, 0.3333, 0.4848], ["Si", 0.1667, 0.6667, 0.4427], ["Si", 0.3333, 0.0, 0.4427], ["Si", 0.1667, 0.1667, 0.4427], ["Si", 0.3333, 0.5, 0.4427], ["Si", 0.5, 0.8333, 0.4427], ["Si", 0.5, 0.3333, 0.4427], ["Si", 0.6667, 0.6667, 0.4427], ["Si", 0.8333, 0.0, 0.4427], ["Si", 0.6667, 0.1667, 0.4427], ["Si", 0.8333, 0.5, 0.4427], ["Si", 0.0, 0.8333, 0.4427], ["Si", 0.0, 0.3333, 0.4427], ["C", 1.0, 0.5, 0.4288], ["C", 0.1667, 0.8333, 0.4288], ["C", 0.0, 0.0, 0.4288], ["C", 0.1667, 0.3333, 0.4288], ["C", 0.3333, 0.6667, 0.4288], ["C", 0.3333, 0.1667, 0.4288], ["C", 0.5, 0.5, 0.4288], ["C", 0.6667, 0.8333, 0.4288], ["C", 0.5, 1.0, 0.4288], ["C", 0.6667, 0.3333, 0.4288], ["C", 0.8333, 0.6667, 0.4288], ["C", 0.8333, 0.1667, 0.4288], ["Si", 1.0, 0.5, 0.3866], ["Si", 0.1667, 0.8333, 0.3866], ["Si", 0.0, 0.0, 0.3866], ["Si", 0.1667, 0.3333, 0.3866], ["Si", 0.3333, 0.6667, 0.3866], ["Si", 0.3333, 0.1667, 0.3866], ["Si", 0.5, 0.5, 0.3866], ["Si", 0.6667, 0.8333, 0.3866], ["Si", 0.5, 1.0, 0.3866], ["Si", 0.6667, 0.3333, 0.3866], ["Si", 0.8333, 0.6667, 0.3866], ["Si", 0.8333, 0.1667, 0.3866], ["C", 0.1667, 0.6667, 0.3725], ["C", 0.3333, 0.0, 0.3725], ["C", 0.1667, 0.1667, 0.3725], ["C", 0.3333, 0.5, 0.3725], ["C", 0.5, 0.8333, 0.3725], ["C", 0.5, 0.3333, 0.3725], ["C", 0.6667, 0.6667, 0.3725], ["C", 0.8333, 0.0, 0.3725], ["C", 0.6667, 0.1667, 0.3725], ["C", 0.8333, 0.5, 0.3725], ["C", 0.0, 0.8333, 0.3725], ["C", 0.0, 0.3333, 0.3725], ["H", 0.1667, 0.6667, 0.3486], ["H", 0.3333, 0.0, 0.3486], ["H", 0.1667, 0.1667, 0.3486], ["H", 0.3333, 0.5, 0.3486], ["H", 0.5, 0.8333, 0.3486], ["H", 0.5, 0.3333, 0.3486], ["H", 0.6667, 0.6667, 0.3486], ["H", 0.8333, 0.0, 0.3486], ["H", 0.6667, 0.1667, 0.3486], ["H", 0.8333, 0.5, 0.3486], ["H", 0.0, 0.8333, 0.3486], ["H", 0.0, 0.3333, 0.3486], ["Si", 0.9998, 0.5036, 0.9987], ["Si", 0.1674, 0.8371, 0.9982], ["Si", 0.9974, 0.9999, 0.0017], ["Si", 0.1698, 0.3329, 0.0025], ["Si", 0.3308, 0.6591, 0.0013], ["Si", 0.3403, 0.1683, 0.9998], ["Si", 0.4958, 0.4985, 0.0031], ["Si", 0.6634, 0.8327, 0.0009], ["Si", 0.4983, 0.9937, 0.9978], ["Si", 0.6676, 0.3341, 0.9991], ["Si", 0.8315, 0.6673, 0.9988], ["Si", 0.8364, 0.1691, 0.9979], ["C", 0.1673, 0.6684, 0.0128], ["C", 0.3354, 0.9994, 0.0132], ["C", 0.1687, 0.1654, 0.0142], ["C", 0.3317, 0.4978, 0.0168], ["C", 0.496, 0.8292, 0.0141], ["C", 0.503, 0.3351, 0.0145], ["C", 0.6659, 0.6662, 0.0139], ["C", 0.8311, 0.0012, 0.0141], ["C", 0.6664, 0.1651, 0.012], ["C", 0.8332, 0.5013, 0.0132], ["C", 0.9984, 0.8323, 0.0136], ["C", 0.0015, 0.3354, 0.013], ["Si", 0.1668, 0.6673, 0.0555], ["Si", 0.3339, 0.9995, 0.0555], ["Si", 0.1672, 0.1662, 0.0563], ["Si", 0.3329, 0.4997, 0.0576], ["Si", 0.4988, 0.8328, 0.0561], ["Si", 0.5008, 0.3333, 0.0563], ["Si", 0.6671, 0.6666, 0.0562], ["Si", 0.8325, 0.0006, 0.0561], ["Si", 0.6664, 0.166, 0.0551], ["Si", 0.8333, 0.5004, 0.0556], ["Si", 0.9996, 0.8325, 0.0558], ["Si", 0.9998, 0.3336, 0.0557], ["C", 0.1667, 0.5, 0.0701], ["C", 0.3333, 0.8333, 0.0701], ["C", 0.1667, 1.0, 0.0701], ["C", 0.3333, 0.3333, 0.0701], ["C", 0.5, 0.6667, 0.0701], ["C", 0.5, 0.1667, 0.0701], ["C", 0.6667, 0.5, 0.0701], ["C", 0.8333, 0.8333, 0.0701], ["C", 0.6667, 1.0, 0.0701], ["C", 0.8333, 0.3333, 0.0701], ["C", 0.0, 0.6667, 0.0701], ["C", 0.0, 0.1667, 0.0701], ["Si", 0.1667, 0.5, 0.1123], ["Si", 0.3333, 0.8333, 0.1123], ["Si", 0.1667, 1.0, 0.1123], ["Si", 0.3333, 0.3333, 0.1123], ["Si", 0.5, 0.6667, 0.1123], ["Si", 0.5, 0.1667, 0.1123], ["Si", 0.6667, 0.5, 0.1123], ["Si", 0.8333, 0.8333, 0.1123], ["Si", 0.6667, 1.0, 0.1123], ["Si", 0.8333, 0.3333, 0.1123], ["Si", 0.0, 0.6667, 0.1123], ["Si", 0.0, 0.1667, 0.1123], ["C", 0.1667, 0.6667, 0.1264], ["C", 0.3333, 0.0, 0.1264], ["C", 0.1667, 0.1667, 0.1264], ["C", 0.3333, 0.5, 0.1264], ["C", 0.5, 0.8333, 0.1264], ["C", 0.5, 0.3333, 0.1264], ["C", 0.6667, 0.6667, 0.1264], ["C", 0.8333, 0.0, 0.1264], ["C", 0.6667, 0.1667, 0.1264], ["C", 0.8333, 0.5, 0.1264], ["C", 0.0, 0.8333, 0.1264], ["C", 0.0, 0.3333, 0.1264], ["Si", 0.1667, 0.6667, 0.1685], ["Si", 0.3333, 0.0, 0.1685], ["Si", 0.1667, 0.1667, 0.1685], ["Si", 0.3333, 0.5, 0.1685], ["Si", 0.5, 0.8333, 0.1685], ["Si", 0.5, 0.3333, 0.1685], ["Si", 0.6667, 0.6667, 0.1685], ["Si", 0.8333, 0.0, 0.1685], ["Si", 0.6667, 0.1667, 0.1685], ["Si", 0.8333, 0.5, 0.1685], ["Si", 0.0, 0.8333, 0.1685], ["Si", 0.0, 0.3333, 0.1685], ["C", 1.0, 0.5, 0.1824], ["C", 0.1667, 0.8333, 0.1824], ["C", 0.0, 0.0, 0.1824], ["C", 0.1667, 0.3333, 0.1824], ["C", 0.3333, 0.6667, 0.1824], ["C", 0.3333, 0.1667, 0.1824], ["C", 0.5, 0.5, 0.1824], ["C", 0.6667, 0.8333, 0.1824], ["C", 0.5, 1.0, 0.1824], ["C", 0.6667, 0.3333, 0.1824], ["C", 0.8333, 0.6667, 0.1824], ["C", 0.8333, 0.1667, 0.1824], ["Si", 1.0, 0.5, 0.2246], ["Si", 0.1667, 0.8333, 0.2246], ["Si", 0.0, 0.0, 0.2246], ["Si", 0.1667, 0.3333, 0.2246], ["Si", 0.3333, 0.6667, 0.2246], ["Si", 0.3333, 0.1667, 0.2246], ["Si", 0.5, 0.5, 0.2246], ["Si", 0.6667, 0.8333, 0.2246], ["Si", 0.5, 1.0, 0.2246], ["Si", 0.6667, 0.3333, 0.2246], ["Si", 0.8333, 0.6667, 0.2246], ["Si", 0.8333, 0.1667, 0.2246], ["C", 0.1667, 0.6667, 0.2387], ["C", 0.3333, 0.0, 0.2387], ["C", 0.1667, 0.1667, 0.2387], ["C", 0.3333, 0.5, 0.2387], ["C", 0.5, 0.8333, 0.2387], ["C", 0.5, 0.3333, 0.2387], ["C", 0.6667, 0.6667, 0.2387], ["C", 0.8333, 0.0, 0.2387], ["C", 0.6667, 0.1667, 0.2387], ["C", 0.8333, 0.5, 0.2387], ["C", 0.0, 0.8333, 0.2387], ["C", 0.0, 0.3333, 0.2387], ["H", 0.1667, 0.6667, 0.2625], ["H", 0.3333, 0.0, 0.2625], ["H", 0.1667, 0.1667, 0.2625], ["H", 0.3333, 0.5, 0.2625], ["H", 0.5, 0.8333, 0.2625], ["H", 0.5, 0.3333, 0.2625], ["H", 0.6667, 0.6667, 0.2625], ["H", 0.8333, 0.0, 0.2625], ["H", 0.6667, 0.1667, 0.2625], ["H", 0.8333, 0.5, 0.2625], ["H", 0.0, 0.8333, 0.2625], ["H", 0.0, 0.3333, 0.2625], ["Tb", 0.875, 0.1255, 0.8754], ["O", 0.8301, 0.658, 0.6472], ["O", 0.6545, 0.333, 0.8162], ["O", 0.1589, 0.848, 0.6502], ["O", 0.1344, 0.7438, 0.8676], ["Tb", 0.5648, 0.878, 0.6861], ["Tb", 0.6953, 0.6919, 0.869], ["O", 0.9992, 0.5127, 0.9623], ["O", 0.6037, 0.8024, 0.8348], ["O", 0.572, 0.2991, 0.8994], ["O", 0.7994, 0.5754, 0.8976], ["O", 0.7094, 0.1537, 0.8511], ["Tb", 0.6275, 0.4884, 0.9328], ["O", 0.142, 0.6052, 0.9082], ["O", 0.1513, 0.0045, 0.7091], ["Tb", 0.4755, 0.7742, 0.9284], ["Tb", 0.6165, 0.6787, 0.7384], ["O", 0.8091, 0.4018, 0.7061], ["O", 0.4882, 0.5097, 0.8549], ["O", 0.3539, 0.2576, 0.7747], ["O", 0.6915, 0.9765, 0.9068], ["O", 0.8794, 0.2962, 0.7584], ["Tb", 0.0089, 0.6948, 0.9288], ["Tb", 0.4296, 0.8867, 0.7591], ["O", 0.3601, 0.7484, 0.8821], ["Tb", 0.9516, 0.8271, 0.6813], ["O", 0.4577, 0.6471, 0.7043], ["O", 0.1151, 0.4732, 0.701], ["O", 0.8605, 0.309, 0.9008], ["O", 0.6992, 0.8629, 0.6466], ["O", 0.2412, 0.1912, 0.8381], ["Tb", 0.0537, 0.3866, 0.9306], ["Tb", 0.4063, 0.598, 0.8192], ["Tb", 0.6678, 0.4786, 0.6762], ["O", 0.2554, 0.2623, 0.7104], ["Tb", 0.7902, 0.2205, 0.8039], ["O", 0.9898, 0.6369, 0.7765], ["Tb", 0.425, 0.1429, 0.805], ["O", 0.0035, 0.2577, 0.8325], ["O", 0.7126, 0.1484, 0.7043], ["B", 0.3351, 0.4816, 0.9534], ["O", 0.0574, 0.9325, 0.8088], ["B", 0.3823, 0.3953, 0.7777], ["O", 0.3306, 0.967, 0.8373], ["O", 0.3563, 0.1795, 0.964], ["B", 0.4492, 0.1631, 0.8961], ["O", 0.822, 0.6676, 0.9612], ["O", 0.2621, 0.9335, 0.7737], ["B", 0.8386, 0.9954, 0.6575], ["B", 0.6867, 0.261, 0.707], ["B", 0.2122, 0.6972, 0.8845], ["O", 0.5032, 0.977, 0.9613], ["Tb", 0.1187, 0.1788, 0.7975], ["O", 0.7559, 0.6674, 0.7059], ["Tb", 0.756, 0.5404, 0.7921], ["O", 0.9913, 0.0071, 0.9655], ["O", 0.9658, 0.991, 0.6457], ["O", 0.3306, 0.4766, 0.9221], ["O", 0.3367, 0.1814, 0.6477], ["O", 0.8699, 0.066, 0.7884], ["B", 0.0619, 0.4061, 0.8372], ["O", 0.6257, 0.6902, 0.9149], ["Tb", 0.1282, 0.9695, 0.862], ["Tb", 0.8218, 0.89, 0.9319], ["Tb", 0.6635, 0.1617, 0.932], ["O", 0.1992, 0.3504, 0.9652], ["Tb", 0.9969, 0.5064, 0.7383], ["O", 0.3299, 0.6199, 0.9644], ["Tb", 0.3666, 0.0682, 0.6831], ["O", 0.3736, 0.8797, 0.7071], ["O", 0.7074, 0.334, 0.647], ["O", 0.5686, 0.0643, 0.7878], ["Tb", 0.1529, 0.7543, 0.8142], ["O", 0.8911, 0.9327, 0.8602], ["O", 0.5559, 0.255, 0.7055], ["O", 0.2707, 0.4185, 0.7854], ["O", 0.0657, 0.0992, 0.7452], ["O", 0.2025, 0.4823, 0.847], ["O", 0.6674, 0.3388, 0.9623], ["O", 0.1339, 0.3316, 0.6479], ["Tb", 0.8222, 0.8703, 0.8116], ["O", 0.4678, 0.4932, 0.9661], ["Tb", 0.9241, 0.3281, 0.6707], ["O", 0.0435, 0.714, 0.7131], ["Tb", 0.1759, 0.104, 0.9354], ["O", 0.1605, 0.845, 0.9621], ["O", 0.0296, 0.9003, 0.9103], ["Tb", 0.2893, 0.351, 0.875], ["O", 0.4678, 0.0464, 0.8975], ["O", 0.4898, 0.9934, 0.6501], ["O", 0.9721, 0.4617, 0.832], ["O", 0.4987, 0.4927, 0.6491], ["O", 0.014, 0.5273, 0.6468], ["B", 0.1621, 0.1312, 0.7212], ["Tb", 0.0503, 0.8572, 0.7539], ["O", 0.6551, 0.8309, 0.9649], ["Tb", 0.1921, 0.6952, 0.6796], ["O", 0.6301, 0.8891, 0.7386], ["Tb", 0.8428, 0.0874, 0.7388], ["O", 0.8084, 0.7565, 0.7692], ["O", 0.0761, 0.2092, 0.9038], ["O", 0.3157, 0.1538, 0.8934], ["O", 0.5228, 0.518, 0.7782], ["O", 0.8395, 0.9873, 0.6893], ["O", 0.328, 0.7276, 0.796], ["Tb", 0.7751, 0.4033, 0.8651], ["O", 0.8312, 0.1231, 0.6453], ["Tb", 0.3071, 0.4462, 0.6809], ["Tb", 0.509, 0.9442, 0.8553], ["O", 0.3446, 0.6673, 0.6494], ["O", 0.8087, 0.6467, 0.8323], ["O", 0.8497, 0.1834, 0.9611]]}, "definitions": "The barrier for holes is the channel's valence edge less the insulator's, and that for electrons is the insulator's conduction edge less the channel's. By our own rule, the glass's valence edge passes over one filled level for every 20 anions, which in oxides usually puts it 0.2 to 0.7 eV under the highest, and with nitrogen can put it further. Its conduction edge passes over up to as many empty levels that are spread over fewer than ten atoms.", "run_times": ["r²SCAN and HSE06 on the channel's crystal in our DFT code (8 atoms): 8 s on 16 vCPUs (Intel Xeon).", "melt, quench and vibrations of the glass with PET-MAD, 6 runs (100 atoms): 1,141 to 2,041 s each on 4 vCPUs (AMD EPYC, Intel Xeon).", "r²SCAN relaxation of the glass in our DFT code, 6 runs (100 atoms): 145 to 652 s each on 16 vCPUs (AMD EPYC).", "levels of the glass in our DFT code, once with HSE06 and twice with dielectric-dependent PBE0, 6 runs (100 atoms): 186 to 471 s each on 16 vCPUs (AMD EPYC, Intel Xeon).", "melt and quench of the insulator on the channel with PET-MAD, 10 runs (280 atoms): 829 to 5,136 s each on 16 vCPUs (AMD EPYC, Intel Xeon).", "r²SCAN relaxation of the stack in our DFT code, 10 runs (376 atoms): 219 to 445 s each on 16 vCPUs (AMD EPYC)."]}